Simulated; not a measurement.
{"formula": "NpFe4P12", "space_group": "Im-3", "property": "effective masses", "method": {"name": "r²SCAN without spin–orbit coupling or phonons, as the bare bands' conductivity masses, averaged over each edge's carriers at 300 K", "program": "The DFT code and BoltzTraP2 26.3.1", "known_error": "We have no test on magnets or on bands as narrow as its electrons', whose masses depend strongly on the functional, and whose real carriers often hop as small polarons."}, "notes": ["The distance to the next band is the least at one k-point, among the states within 0.1 eV of the edge.", "A density-of-states mass is that of one band with both spins which would hold as many carriers.", "The moments are held in their order, which a real crystal may have lost at 300 K. Another order, even of nearly the same energy, can halve or double a heavy mass.", "In reality an actinide's 5f bands are much changed by spin–orbit coupling and by correlation, which are left out, so the figures for any edge that is made of them are only a rough guide.", "Coordinates of k are in the reciprocal axes of the conventional cell.", "The remaining notes are on the crystal's structure and ground state.", "A partly filled 5f shell has several states in r²SCAN, and a calculation can end in one that is up to 0.1 eV per atom above the lowest, with another gap and another ranking of the magnetic orders.", "The ground state's moments on neptunium are the spins alone, without the orbital moments that spin–orbit coupling brings. The real moments on neptunium, and their order, may be quite different, or they may vanish.", "r²SCAN can choose the wrong magnetic order, or give one to a crystal that really has none."], "caution": "Some of these results are doubtful; see the notes after them.", "values": {"electron_mass_mₑ": 5.9, "electron_density_of_states_mass_mₑ": 13, "effective_density_of_conduction_states_at_300_K_per_cm3": 1.2e+21, "conduction_bottom_at": "near k = (0.75, 0.25, 0.25)", "distance_to_the_next_conduction_band_of_its_spin_eV": 0.0, "distance_to_the_conduction_bottom_of_the_other_spin_eV": 0.65, "hole_mass_mₑ": 0.49, "hole_density_of_states_mass_mₑ": 0.3, "effective_density_of_valence_states_at_300_K_per_cm3": 4.2e+18, "valence_top_at": "Γ", "distance_to_the_next_valence_band_of_its_spin_eV": 0.26, "distance_to_the_valence_top_of_the_other_spin_eV": 0.07}, "structure": {"cell": {"a": 7.743}, "sites": [["Np", "2a", 0, 0, 0], ["Fe", "8c", 0.25, 0.25, 0.25], ["P", "24g", 0, 0.151, 0.35]], "relaxed_in": "r²SCAN", "starting_structure": "a calculated one from the Materials Project"}, "ground_state": {"method": "r²SCAN", "program": "dft", "energy_above_hull_meV_per_atom": 0, "magnetic_order": "ferromagnetic"}, "notes_on_the_results": {"notes": ["The gap of these bands, 0.32 eV, is well under HSE06's, 0.63, so their edges may be other states than the real ones, or have other shapes.", "The remaining notes are on the crystal's structure and ground state.", "In r²SCAN, a gap as narrow as this crystal's is often half the real one, or less."]}, "run_times": {"this_property": ["r²SCAN single point with band energies, 6 runs (17 atoms, 6×6×6 k-mesh, spin-polarised): from 8 s (bands at 11 k-points) to 40 s (bands at 320 k-points) on 16 vCPUs (AMD EPYC), summing to 2.2 min.", "r²SCAN single point with band energies (17 atoms, 6×6×6 k-mesh, bands at 1 k-point, spin-polarised): 41 s on 4 vCPUs (Intel Xeon).", "BoltzTraP2, band interpolation and Boltzmann transport (17 atoms, 7 bands, 360 irreducible k-points): 9 s on 4 vCPUs (AMD EPYC).", "Together these used 39 vCPU-minutes."]}}